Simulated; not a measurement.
{"property": "how strain changes a point defect's energies", "host": "C54 TiSi2", "formula": "TiSi2", "defect": "As on a site of Si", "symbol": "As_Si", "method": "Plane-wave PAW DFT, in a supercell of 96 sites with 4×4×4 k-points, Methfessel–Paxton smearing of 0.2 eV and the defect's own symmetry, at 0 K and without vibrations, dispersion or spin–orbit coupling. It started on that site and was rattled and relaxed, and no other site was searched. PBEsol relaxed the atoms to 0.005 eV/Å without strain, and to 0.01 at each strain of the series. r²SCAN and RPBE each moved the atoms again, without strain. Each method has its own lattice and elastic constants, and its cutoff's middle is 390 eV in PBEsol, 450 eV in r²SCAN and 390 eV in RPBE. Each relaxed cell was searched for lower electronic states of that symmetry. A strained one starts from the unstrained structure and magnetic order, so another form may come lower under strain. Dipoles come from the stress less the perfect supercell's, averaged over the defect's own symmetry.", "known_error": "On about 4×4×4 k-points the main method (PBEsol, or RPBE in Fe, Co and Ni) missed 63 measured volumes of solutes and vacancies in elemental metals by just over 25% of their mean size on average, with every clear sign right, which narrowly fails a mark that was set beforehand. It was worst in iron and for both vacancies that were checked, whose contractions came out about twice the measured ones. No compound was checked. The series' departures from straight lines depend on the k-mesh, and are unsure.", "definitions": "Strain and stress are positive in tension. The conventional cell's a lies along x and its b in the plane of x and y, and tensors are listed as xx, yy, zz, yz, xz and xy. The elastic dipole is minus the formation energy's slope in the strain, with the atoms' chemical potentials fixed. The relaxation volume is that energy's slope in the pressure, where 1 Å³ is 6.24 meV/GPa. It's the crystal's change of volume at a fixed number of sites. An atom's listed neighbours are only its nearest, and may leave out bonds that are over about a tenth longer. Under biaxial strain the crystal is a film on the named plane with a free face, and under uniaxial stress a bar along the named direction with free sides, both by linear elasticity.", "notes": ["In this host the slopes under biaxial strain or uniaxial stress may depend on the k-mesh. In three of eight repeats on a finer k-mesh in non-cubic metals, a single defect's slope under biaxial strain or uniaxial stress moved by 12 to 17%, while its volume held."], "host_crystal": {"space_group": "Fddd", "a_b_c_Å": {"PBEsol": [4.761, 8.179, 8.499], "r²SCAN": [4.779, 8.228, 8.52], "RPBE": [4.836, 8.321, 8.611]}, "volume_per_atom_Å3": {"PBEsol": 13.79, "r²SCAN": 13.96, "RPBE": 14.44}, "bulk_modulus_GPa": {"PBEsol": 151, "r²SCAN": 147, "RPBE": 133}, "elastic_constants_in_PBEsol_GPa": {"C11": 336, "C12": 31, "C13": 87, "C22": 338, "C23": 27, "C33": 428, "C44": 76, "C55": 111, "C66": 124}}, "structure_in_PBEsol": {"point_group_within_0.04_Å": "2", "in_words": "One As has 2 Ti at 2.53 Å, 3 Si at 2.59 to 2.72 Å and 3 Ti at 2.71 to 2.75 Å, and lies on a site of Si, which in the perfect crystal has 10 neighbours at a mean 2.65 Å.", "nearest_atoms_Å": ["As 0.00 0.00 0.00", "Ti -1.19 -0.72 2.11", "Ti 1.19 -0.72 -2.11", "Si -1.24 0.64 -2.18", "Si 1.24 0.64 2.18", "Si 0.00 2.72 0.00", "Ti -2.37 1.32 0.00", "Ti 2.37 1.32 0.00", "Ti 0.00 -2.75 0.00"]}, "Bader_charges_and_volumes_in_PBEsol": "As -0.87 e and 17.7 Å³; the perfect host's Si -0.54 e and 15.6 Å³; the perfect host's Ti +1.08 e and 10.2 Å³", "elastic_dipole_eV": {"PBEsol": [2.2, 2.0, 1.0, 0.0, 0.5, 0.0], "r²SCAN": [2.6, 2.5, 1.2, 0.0, 0.5, 0.0], "RPBE": [2.4, 2.3, 1.3, 0.0, 0.5, 0.0]}, "relaxation_volume_Å3": {"PBEsol": 1.9, "r²SCAN": 2.4, "RPBE": 2.5}, "slopes_of_the_formation_energy": {"meV_per_%_of_biaxial_strain": {"(0 0 1)": {"PBEsol": -39, "r²SCAN": -47, "RPBE": -44}}, "meV_per_%_of_strain_under_uniaxial_stress": {"[1 0 0]": {"PBEsol": -18, "r²SCAN": -22, "RPBE": -20}}}, "agreement_of_the_methods": "Each of the defect's volumes and slopes has 3 methods. Of the 3 that aren't close to zero, they agree on every sign, and their range is a median 17% of the largest size.", "series_in_PBEsol": {"hydrostatic_pressure": {"volume_change_%": [-1.5, 0.0, 1.5], "pressure_GPa": [2.35, 0.0, -2.19], "defect": {"change_in_formation_energy_meV": [28, 0, -27], "mean_distance_from_As_to_its_5_nearest_Ti_Å": [2.631, 2.644, 2.658]}}, "biaxial_strain_on_(0 0 1)": {"strain_%": [-2.0, -1.0, 0.0, 1.0, 2.0], "stress_GPa": [-7.89, -3.73, 0.0, 3.33, 6.28], "volume_change_per_unit_strain": 1.73, "defect": {"change_in_formation_energy_meV": [74, 37, 0, -40, -79], "mean_distance_from_As_to_its_5_nearest_Ti_Å": [2.609, 2.627, 2.644, 2.662, 2.679]}}, "uniaxial_stress_along_[1 0 0]": {"strain_%": [-1.0, 0.0, 1.0], "stress_GPa": [-3.27, 0.0, 3.06], "volume_change_per_unit_strain": 0.73, "defect": {"change_in_formation_energy_meV": [18, 0, -18], "mean_distance_from_As_to_its_5_nearest_Ti_Å": [2.636, 2.644, 2.653]}}}, "run_times": ["PBEsol relaxation, in the DFT code (96 atoms): 18 s on 32 vCPUs (AMD EPYC).", "PBEsol relaxation and search for lower states of the perfect supercell, in the DFT code (96 atoms): 91 s on 32 vCPUs (AMD EPYC).", "PBEsol relaxation and search for lower states, in the DFT code (96 atoms): 239 s on 32 vCPUs (AMD EPYC).", "PBEsol relaxations and searches for lower states under strain of the perfect supercell, in the DFT code, 3 runs (96 atoms): 197 to 378 s each on 32 vCPUs (AMD EPYC).", "PBEsol relaxations and searches for lower states under strain, in the DFT code, 3 runs (96 atoms): 486 to 1,103 s each on 32 vCPUs (AMD EPYC, Intel Xeon).", "r²SCAN relaxation and search for lower states of the perfect supercell, in the DFT code (96 atoms): 160 s on 32 vCPUs (AMD EPYC).", "r²SCAN relaxation and search for lower states, in the DFT code (96 atoms): 331 s on 32 vCPUs (AMD EPYC).", "RPBE relaxation and search for lower states of the perfect supercell, in the DFT code (96 atoms): 89 s on 32 vCPUs (AMD EPYC).", "RPBE relaxation and search for lower states, in the DFT code (96 atoms): 209 s on 32 vCPUs (AMD EPYC)."]}